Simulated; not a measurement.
{"formula": "FeAl2Se4", "space_group": "I-4", "property": "Bader charges", "method": {"name": "r²SCAN, with Bader's analysis of the density", "program": "our DFT code", "known_error": "In our tests on over 100 crystals, our DFT code's and VASP's mean charges of an element differed by 0.01 e in the median, and by about 0.3 e at most, in perchlorates, where our DFT code's match a calculation with all the electrons."}, "notes": ["A Bader charge is not an oxidation state: in a salt it's usually smaller, and in an alloy it also counts how the atoms share the space.", "Our own script averages the atoms' charges, and gives any maximum of the density on a bond between two like atoms of a non-metal or metalloid to those atoms.", "The remaining notes are on the crystal's structure and ground state.", "r²SCAN can choose the wrong magnetic order, or give one to a crystal that really has none."], "caution": "The crystal's structure or ground state is in some doubt; see the notes after the results.", "values": {"mean_charges_e": {"Fe": 0.98, "Al": 2.22, "Se": -1.35}, "mean_basin_volumes_Å3": {"Fe": 14.8, "Al": 6.3, "Se": 36.0}}, "structure": {"cell": {"a": 5.661, "c": 10.698}, "sites": [["Fe", "2a", 0, 0, 0], ["Al", "2b", 0, 0, 0.5], ["Al", "2c", 0, 0.5, 0.25], ["Se", "8g", 0.2414, 0.2479, 0.63]], "relaxed_in": "r²SCAN", "starting_structure": "a calculated one from the Alexandria database"}, "ground_state": {"method": "r²SCAN", "program": "our DFT code", "energy_above_hull_meV_per_atom": 13, "magnetic_order": "antiferromagnetic"}, "notes_on_the_results": {"notes": ["The remaining notes are on the crystal's structure and ground state.", "Without a U, the gap in r²SCAN of a compound with moments on an open d shell can be several times too narrow."]}, "run_times": {"this_property": ["Our DFT code, r²SCAN single point with Bader charges (14 atoms, 128 k-points, spin-polarised): 97 s on 16 vCPUs (AMD EPYC)."]}}